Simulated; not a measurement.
{"formula": "CrPO4", "space_group": "P-1", "property": "band gap", "method": {"name": "HSE06, without phonons or spin–orbit coupling", "program": "dft", "known_error": "In our tests on 44 magnetic insulators of 3d metals, HSE06 missed the measured gap, mostly an edge of absorption, by 0.7 eV on average, and was usually too wide."}, "notes": ["Whether the gap is direct is judged in the zone of the magnetic cell, which is twice as large as the crystal's primitive cell and folds its bands.", "Excitations within a partly filled d shell can absorb light far below this gap.", "The remaining notes are on the crystal's structure and ground state.", "r²SCAN+U can choose the wrong magnetic order, or give one to a crystal that really has none."], "values": {"band_gap_eV": 3.62, "gap_type": "indirect, but nearly direct", "least_direct_gap_eV": 3.64, "sizes_of_the_largest_moments_within_atomic_spheres_μB": {"Cr": 2.42}}, "measured": ["Measured on CrPO4 (Cmcm): ordered moment 2.55 μB (for Cr, give or take 0.1, at 5 K, by neutron diffraction, on a powder).", "Measured on CrPO4 (β, CrVO4 type, Cmcm): ordered moment 2.5 μB (for Cr, neutron diffraction).", "Measured on CrPO4 (Cmcm): ordered moment 2.55 μB (for Cr, 5 K, powder neutron diffraction)."], "structure": {"cell": {"a": 5.475, "b": 6.374, "c": 9.131, "alpha": 72.42, "beta": 80.69, "gamma": 76.93}, "sites": [["Cr", "2i", 0.1963, 0.0893, 0.1959], ["Cr", "2i", 0.2955, 0.1621, 0.5667], ["P", "2i", 0.1575, 0.7115, 0.5298], ["P", "2i", 0.3422, 0.8466, 0.9071], ["O", "2i", 0.0695, 0.8181, 0.3628], ["O", "2i", 0.1025, 0.2411, 0.3759], ["O", "2i", 0.1437, 0.762, 0.8535], ["O", "2i", 0.2399, 0.9273, 0.0476], ["O", "2i", 0.2696, 0.4685, 0.5654], ["O", "2i", 0.353, 0.8455, 0.5457], ["O", "2i", 0.3976, 0.3077, 0.0767], ["O", "2i", 0.4325, 0.0465, 0.7641]], "relaxed_in": "r²SCAN+U (U = 1 eV on Cr)", "starting_structure": "a calculated one from the Alexandria database"}, "ground_state": {"method": "r²SCAN+U", "program": "dft", "energy_above_hull_meV_per_atom": 73, "band_gap_eV": 2.16, "magnetic_order": "antiferromagnetic"}, "notes_on_the_results": {"notes": ["The remaining notes are on the crystal's structure and ground state.", "The crystal lies 73 meV per atom above another structure of this formula, a measured one (COD 1544344) in space group Imma."]}, "run_times": {"this_property": ["HSE06 single point with band energies (48 atoms, 16 k-points, bands at 4 k-points, spin-polarised): 78 s on 32 vCPUs (Intel Xeon)."]}}